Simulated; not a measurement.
{"formula": "InPO4", "space_group": "Cmcm", "property": "point defect", "of": {"defect": "F on O's site", "site": ["O", "8f", 0, 0.2537, 0.0609]}, "method": {"name": "HSE06 supercell at one k-point, with the atoms held where r²SCAN left them after a search in PBEsol, and corrected for its size", "program": "VASP 6.6.1, with our DFT code for the band gap and the permittivities, and pydefect 0.10.1 for the correction", "known_error": "Twenty donors' levels were 0.13 eV from measured ones on average, but the eight deeper than 0.1 eV were 0.3 off and the worst 1.2."}, "notes": ["Only the nearest neighbours are listed, so longer bonds may be left out.", "The remaining notes are on the crystal's structure and ground state.", "The gap in r²SCAN is typically 20 to 30% too narrow, by our tests."], "caution": "Some of these results are doubtful; see the notes after them.", "structure": {"cell": {"a": 5.334, "b": 8.029, "c": 6.813}, "sites": [["In", "4a", 0, 0, 0], ["P", "4c", 0, 0.3528, 0.25], ["O", "8f", 0, 0.2537, 0.0609], ["O", "8g", 0.239, 0.4666, 0.25]], "relaxed_in": "r²SCAN", "starting_structure": "a measured one from the Crystallography Open Database"}, "values": {"host_band_gap_eV": 4.46, "stable_charges": null, "transition_levels": [{"charges": "+1/-1", "above_valence_band_eV": null, "below_conduction_band_eV": null}]}, "ground_state": {"method": "r²SCAN", "program": "our DFT code", "energy_above_hull_meV_per_atom": 0, "magnetic_order": "none"}, "notes_on_the_results": {"notes": ["Charges from +1 to −1 were calculated, in a supercell of 96 atoms whose images lie 10.7 Å apart. There, at one mean-value k-point, away from Γ, VASP relaxed 13 defect structures with PBEsol, and then, with r²SCAN, the best at each charge that the defect held. A relaxation stops, often at its first step in the second functional, once it is predicted to gain under 4 meV more in the first or 8 meV in the second, and that gain is counted. One that runs out of steps may have up to 50 meV left. The size correction (after Kumagai and Oba) uses a static permittivity of 6.1 to 11.8 by axis. Of two sites it is on the one that is lowest at a charge of +1, by 0.43 eV in PBEsol. Its other charges were started only there, and on another site its levels may differ.", "VASP then ran HSE06 on three of the defect's structures and on the perfect cell, with the atoms held. Those are the states that were stable in r²SCAN or might become so, and the hybrid hasn't tested any other charge. The valence-band top is the perfect cell's highest level, moved by r²SCAN's step from its k-point to the true top, and the gap of 4.5 eV is HSE06's by our DFT code.", "As the Fermi level rises through the gap, the defect's charge seems to go from +1 to −1. (+1/−1) isn't settled: at a charge of 0, the study in r²SCAN, with self-interaction taken out, traps its electron, and the hybrid binds it less than that study does, and by under 0.6 eV if at all, on a structure from that study. Whatever that state's energy, the charges +1 and −1 cross 4.29 eV above the valence-band top and 0.17 eV below the conduction-band bottom, so the donor level is at least that deep. The charge of −1 may not be stable at all, since the state at a charge of 0 may lie lower.", "Counting from the valence-band top, the study from r²SCAN's energies, in the same gap, has (+1/0) at 3.64 eV. That study's energy at a charge of 0 isn't plain r²SCAN's, whose self-interaction tends to spread a carrier. The trapped electron's energy is taken from its orbital, as calculated in the same structure without that carrier.", "At a charge of +1, it has 1 P at 1.60 Å, where O had 1 P at 1.51 Å and 1 In at 2.08 Å (of which 1 In is now 2.34 Å away). At a charge of −1, it has 1 In at 2.09 Å, where O had 1 P at 1.51 Å and 1 In at 2.08 Å (of which 1 P is now 2.71 Å away), and lies 1.3 Å off the site.", "With self-interaction taken out, the study in r²SCAN traps an electron 0.82 eV from the conduction-band bottom, at a charge of 0. Methods can differ by half an eV or more on such a carrier, even on one structure.", "These further numbers aren't settled. A state at a charge of 0 isn't counted, since a carrier is bound less than in r²SCAN with its self-interaction taken out. If it is counted, then by HSE06's own states, at +1, 0 and −1, the metastable (+1/0) lies 0.09 eV below the conduction-band bottom.", "No starting structure put a second electron into the first one's distortion, so a state with two may lie lower than any here, which would deepen its level or add one.", "HSE06 often makes so wide a gap too narrow, by a few tenths of an eV or, in the widest, by over 2 eV, so levels may lie further from one edge or both than is given, and one just inside the true gap may be missed."]}, "run_times": {"this_property": ["Our DFT code, r²SCAN single point (12 atoms, 60 k-points): 4 s on 4 vCPUs (AMD EPYC).", "Our DFT code, HSE06 single point with band energies (12 atoms, 48 k-points, bands at 1 k-point): 19 s on 16 vCPUs (AMD EPYC).", "Our DFT code, r²SCAN single point with band energies (12 atoms, 180 k-points, bands at 4 k-points): 6 s on 4 vCPUs (AMD EPYC).", "Our DFT code, r²SCAN DFPT Γ-point phonons, permittivity and Born charges with their ground state (12 atoms, 60 k-points, further k-points of its own for the field's response): 15 s on 16 vCPUs (AMD EPYC).", "pydefect, finite-size charge corrections, 17 runs: 2 to 5 s each on 4 vCPUs (AMD EPYC), summing to 46 s.", "Its runs, timed or not, include those on the perfect crystal, and the semilocal search for the defect's structures."]}}